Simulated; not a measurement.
{"formula": "K3MgPu2O9", "space_group": "P-3m1", "property": "magnetic ground state among collinear orders", "method": {"name": "r²SCAN", "program": "dft", "known_error": "On compounds of Ce, Yb and the actinides in our tests, it told rightly whether a magnet has a net moment or is an antiferromagnet in 29 of 41, and gave moments to 30 of 43 that have no magnetic order."}, "notes": ["The moments are spins alone, and a site's is that within a sphere whose radius is about 0.4 of its atom's shortest bond.", "A label such as O2 counts that element's sites, in the structure's order.", "The values with spin–orbit coupling rest on a further run, with no atom moved and the spins started along c. All the others leave it out. A small change in an actinide's spin doesn't show that the coupling matters little.", "A partly filled 5f shell has several states in r²SCAN, and a calculation can end in one that is up to 0.1 eV per atom above the lowest, with another gap and another ranking of the magnetic orders.", "The moments on plutonium are the spins alone, without the orbital moment, which opposes the spin and is usually as large or larger. The real moments on plutonium, and their order, may be quite different, or they may vanish.", "The fillings of the 5f orbitals in these states weren't compared, so some of the difference between them may not be a coupling of the spins.", "r²SCAN puts the filled 5f levels of plutonium too high and the empty ones too low, so the real gap may be much wider than r²SCAN's, as it was by 1.5 to 2 eV in our tests of three dioxides.", "With spin–orbit coupling a gap in r²SCAN is usually too narrow, so it needn't be nearer the real one than the gap without."], "caution": "Some of these results are doubtful; see the notes after them.", "structure": {"cell": {"a": 5.845, "c": 7.179}, "sites": [["K", "1a", 0, 0, 0], ["K", "2d", "1/3", "2/3", 0.3409], ["Mg", "1b", 0, 0, 0.5], ["Pu", "2d", "1/3", "2/3", 0.8235], ["O", "3e", 0.5, 0, 0], ["O", "6i", 0.1721, 0.8279, 0.6714]], "relaxed_in": "r²SCAN", "starting_structure": "a calculated one from the Alexandria database"}, "values": {"magnetic_order": "ferrimagnetic", "kind_of_order_is_decided_in_this_method": false, "net_moment_μB_per_formula_unit": 1.0, "magnetisation_T": 0.055, "site_moments_μB": {"Pu": [2.01, -1.14], "O2": [0.07, -0.09]}, "with_spin_orbit": {"sizes_of_spin_moments_μB": {"Pu": {"from": 1.05, "to": 1.81}}, "net_spin_moment_μB_per_formula_unit": 0.9}, "without_it_on_the_same_k_points": {"sizes_of_spin_moments_μB": {"Pu": {"from": 1.14, "to": 2.01}}, "net_spin_moment_μB_per_formula_unit": 1.0}, "list_of_orders_from_another_structure_or_filling": [{"order": "the ground state's order (spins opposed in all of the Pu–Pu pairs at 4.22 Å and all at 5.73 Å)", "energy_meV_per_magnetic_atom": -24}, {"order": "spins opposed in all of the Pu–Pu pairs at 4.22 Å and none at 5.73 Å", "energy_meV_per_magnetic_atom": -23}, {"order": "spins opposed in 2/3 of the Pu–Pu pairs at 4.22 Å and all at 5.73 Å", "energy_meV_per_magnetic_atom": -16.8}, {"order": "spins opposed in 2/3 of the Pu–Pu pairs at 4.22 Å and none at 5.73 Å", "energy_meV_per_magnetic_atom": -16.6}, {"order": "parallel spins", "energy_meV_per_magnetic_atom": 0}]}, "ground_state": {"method": "r²SCAN", "program": "dft", "energy_above_hull_meV_per_atom": 53}, "notes_on_the_results": {"notes": ["By their coarse meshes of k-points, the list's energies can be several meV off.", "The runs in the list of orders had another structure, spin state or filling of the orbitals than the ground state, so their energies don't measure the coupling of its spins.", "The magnetic order is undecided, since the lowest states are too close to rank with confidence. One of them has opposed spins and no net moment, and the values are for another. Spins are opposed in all of the Pu–Pu pairs at 4.22 Å and in all at 5.74 Å. The pairs that O bridges at over 140° are Pu–O–Pu at 4.22 Å (180°), all opposed.", "This is the lowest state found from 20 collinear starts. The list's distances and energies, per Pu, are from rougher runs with fewer k-points, on one structure close to the final one. With the two compared states relaxed and with the full k-points, this state lies 24 meV per Pu below parallel spins. The list leaves out further states, from −8.5 up.", "Parallel spins gain 78 meV per Pu on leaving the crystal's symmetry, under which the electrons share a degenerate level's orbitals equally. That comes from filling some of those orbitals rather than others, together with the distortion, and mostly from the filling if the atoms hardly move. The comparison of the orders allows for it.", "Spin–orbit coupling, which the search of orders leaves out, splits an f shell's levels by itself, so the real crystal may gain nothing by distorting.", "A distortion to a lower symmetry strains the crystal by up to 0.3% and shifts atoms by up to 0.06 Å, which is averaged out in the structure that is given. Before that averaging, half of Pu has 6 O at 1.96 to 2.18 Å and half has 6 O at 1.95 to 2.06 Å."]}}